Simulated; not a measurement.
{"formula": "InPSe3S", "space_group": "P1", "property": "second-order optical susceptibility", "method": {"name": "r²SCAN perturbation theory to third order, for the electrons at low frequency with the ions held, on the structure from r²SCAN+rVV10", "program": "The DFT code, with our own scripts for the figures over directions", "known_error": "In our tests on 17 crystals with gaps over 1.5 eV in r²SCAN, a main entry was typically 15% from the one measured with infrared light and at worst 3 times it, in NaNO₂, and small entries were far rougher."}, "notes": ["The response has local fields but no excitons, and keeps r²SCAN's own gap, which is about 2.0 eV on its k-mesh, though a mesh can miss the band edges.", "d is half of χ⁽²⁾, in Voigt's notation with x along a, y along b and z normal to both. Symmetry, and Kleinman's at low frequency, gives the entries that aren't listed, and all change sign in the inverted crystal.", "A powder's d is Kurtz and Perry's root mean square over orientations, which ignores phase matching. The largest d is a size, without its sign.", "The remaining notes are on the crystal's structure and ground state.", "The gap in r²SCAN+rVV10 is typically 20 to 30% too narrow, by our tests."], "values": {"powder_d_pm_per_V": 48.6, "largest_d_with_pump_and_harmonic_polarised_alike_pm_per_V": 84.0, "light_polarised_for_that_d": "at θ = 54° from z and φ = 158° from x", "d_pm_per_V": {"d14": -40.1, "d31": 39.6, "d32": -35.3, "d13": -14.5, "d22": -10.9, "d11": -10.7, "d12": -6.04, "d23": -4.96, "d16": 4.59, "d33": 3.71}, "refractive_indices_for_light_polarised": {"at θ = 65° from z and φ = −86° from x": 2.455, "at θ = 87° from z and φ = −177° from x": 2.505, "at θ = 25° from z and φ = 87° from x": 2.578}, "miller_ratio_pm_per_V": 0.324}, "structure": {"cell": {"a": 5.828, "b": 5.89, "c": 6.224, "alpha": 118.25, "beta": 117.39, "gamma": 89.58}, "sites": [["In", "1a", 0, 0, 0], ["P", "1a", 0.7572, 0.2538, 0.4947], ["Se", "1a", 0.1302, 0.1786, 0.7487], ["Se", "1a", 0.4392, 0.8795, 0.2517], ["Se", "1a", 0.622, 0.5721, 0.7438], ["S", "1a", 0.8335, 0.3656, 0.2634]], "relaxed_in": "r²SCAN+rVV10", "starting_structure": "a calculated one from the Open Quantum Materials Database"}, "ground_state": {"method": "r²SCAN+rVV10", "program": "dft", "energy_above_hull_meV_per_atom": 23, "magnetic_order": "none"}, "notes_on_the_results": {"notes": ["Miller's ratio is the powder's d over the cube of the mean linear susceptibility. The run bounds its own numerical error at 0.06 pm/V in an entry of d."]}, "run_times": {"this_property": ["r²SCAN DFPT Raman tensors and χ⁽²⁾ with their ground state (6 atoms, 4×4×4 k-mesh, 180-point k-mesh for the density and further k-points of its own for the field's response): 3.4 min on 16 vCPUs (Intel Xeon)."]}}